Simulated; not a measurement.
{"formula": "Gd3CoAl3Si2", "space_group": "P-62m", "property": "magnetic ground state among collinear orders", "method": {"name": "r²SCAN", "program": "dft", "known_error": "On metals of V to Ni other than oxides and halides in our tests, it told rightly whether a magnet has a net moment or is an antiferromagnet in 82 of 96, made strong magnets' net moments 14% too large on average, and gave moments to 13 of 22 that have no magnetic order. Its competing phases and elements may have used any of our builds. Put on one zero, their energies agreed within 0.13 meV per atom in nine of ten, but about one magnetic run in fifty ended in another state."}, "notes": ["The moments are spins alone, and a site's is that within a sphere whose radius is about 0.4 of its atom's shortest bond.", "r²SCAN puts the magnetic metals Cr, Fe and Co too low in energy beside many of their compounds, so one that has been made can seem unstable, most of all where that element is among its competing phases.", "Plain r²SCAN's moments in the antiferromagnetic metals that we tested were about right where the measured ones are large, but 1 to 2 μB too high where those are about 2 μB or less. Plain r²SCAN also gives moments, small or large, to many metals that have no magnetic order."], "caution": "Some of these results are doubtful; see the notes after them.", "values": {"magnetic_order": "antiferromagnetic", "kind_of_order_is_decided_in_this_method": true, "net_moment_μB_per_formula_unit": 0.0, "site_moments_μB": {"Gd": [7.08, -7.08], "Co": [0.81, -0.81]}, "list_of_orders": [{"order": "the ground state's order (spins opposed in all of the Co–Co pairs at 4.19 Å, 2/3 at 6.89 Å, 2/3 of the Gd–Gd pairs at 3.63 Å, none at 4.82 Å and all of the Co–Gd pairs at 2.79 Å)", "energy_meV_per_magnetic_atom": -9.4}, {"order": "spins opposed in all of the Co–Co pairs at 4.19 Å, none at 6.89 Å, none of the Gd–Gd pairs at 3.63 Å, none at 4.82 Å and all of the Co–Gd pairs at 2.79 Å", "energy_meV_per_magnetic_atom": -7.1}, {"order": "spins opposed in 1/3 of the Gd–Gd pairs at 3.63 Å and 2/3 at 4.82 Å (0.1 μB on Co)", "energy_meV_per_magnetic_atom": -4.3}, {"order": "parallel spins (0.2 μB on Co)", "energy_meV_per_magnetic_atom": 0}]}, "structure": {"cell": {"a": 6.893, "c": 4.198}, "sites": [["Gd", "3f", 0.4046, 0, 0], ["Co", "1a", 0, 0, 0], ["Al", "3g", 0.7702, 0, 0.5], ["Si", "2d", "1/3", "2/3", 0.5]], "relaxed_in": "r²SCAN", "starting_structure": "a calculated one from the Open Quantum Materials Database"}, "ground_state": {"method": "r²SCAN", "program": "dft", "energy_above_hull_meV_per_atom": 16}, "notes_on_the_results": {"notes": ["By their coarse meshes of k-points, the list's energies can be several meV off.", "Co spins are opposed in all of the Co–Co pairs at 4.20 Å. Gd spins are opposed in 2/3 of the Gd–Gd pairs at 3.63 Å and in all at 4.20 Å.", "This is the lowest state found from ten collinear starts. The list's distances and energies, per Gd or Co atom, are from rougher runs with fewer k-points, on the structure relaxed from parallel spins. With the two compared states relaxed and with the full k-points, this state lies 11.2 meV per Gd or Co atom below parallel spins. The list leaves out further states, from −4.1 up."]}}